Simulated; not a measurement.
{"formula": "LiNd4AuO8", "space_group": "Cmmm", "property": "relaxed structure and formation energy", "method": {"name": "r²SCAN", "program": "our DFT code", "known_error": "On compounds of trivalent lanthanides with 4f in the core in our tests, it missed measured volumes by 1.5% and five formation enthalpies by 0.1 eV per atom on average. Its competing phases and elements may have used any of our builds. Put on one zero, their energies agreed within 0.13 meV per atom in nine of ten, but about one magnetic run in fifty ended in another state."}, "notes": ["A learned potential took the relaxation's first steps, and DFT finished it. No distortion of lower symmetry was looked for, except any that an order of spins or orbitals brings, so the crystal may be unstable against one.", "The values with spin–orbit coupling rest on a further run, with no atom moved. All the others leave it out.", "The hull is built from a list of measured and predicted phases of these elements, in the same method. Most of those were relaxed by a learned potential and then loosely by DFT, which in a few left the potential's cell as it was.", "A label such as Nd1 counts that element's sites, in the structure's order.", "The formation energy is relative to bcc Li, double hcp Nd, fcc Au and O₂ molecules.", "Our list of phases has no other structure of this formula, so none was compared.", "Nd is calculated as trivalent, with its 4f electrons held in the core, so their moment and levels are left out. Its PAW file is pslibrary's, regenerated with an added f projector that was set by agreement with VASP.", "Holding 4f in the core leaves false steps in formation energy from one lanthanide to the next. In our tests against measurement, and relative to La₂O₃, the sesquioxides in plain r²SCAN are bound too weakly by 0.4 eV for each Pr, 0.25 for Nd and 0.1 for Sm, and too strongly by up to 0.1 for Tb to Er and 0.2 for Tm. Gd's and Lu's, with 4f in the valence, are 0.15 and 0.2 too weak on that scale. The steps are smaller in alloys. The energy above the hull mostly cancels these steps. A frozen 4f shell overstates the lanthanides' contraction. In our r²SCAN tests against measured cells, insulators' volumes were typically 2% too large with Pr or Nd and 1 to 2% too small with Dy to Tm, against 0.5% too large with Y, La or Lu.", "The gap in r²SCAN is usually too narrow, but the 4f levels that are left out, above all Pr's and Tb's, can really lie inside a wide gap, and make the real one narrower still.", "Its values with spin–orbit coupling are our DFT code's without it, plus the changes that VASP finds in r²SCAN, since our DFT code can't add it with our PAW files that hold 4f electrons in the core."], "values": {"formation_energy_eV_per_atom": -2.917, "energy_above_hull_meV_per_atom": 0, "band_gap_eV": 2.18, "gap_is_direct": true, "least_direct_gap_eV": 2.18, "density_g_per_cm3": 7.69, "volume_Å3_per_atom": 14.02, "magnetic_order_without_4f_moments": "none", "formation_energy_with_spin_orbit_eV_per_atom": -2.913, "band_gap_with_spin_orbit_eV": 2.18, "least_direct_gap_with_spin_orbit_eV": 2.18, "dimensions_of_bonding": 3, "is_polar": false, "nearest_neighbours_Å": {"Au–O": 2.0, "Li–O": 2.01, "Nd–O": 2.35}, "neighbours": {"Li": "4 O at 2.01 Å [LiO₄ square]", "Nd1": "8 O (4 at 2.35 and 4 at 2.71 Å) [NdO₈ cube]", "Nd2": "8 O (4 at 2.35 and 4 at 2.72 Å) [NdO₈ cube]", "Au": "4 O at 2.00 Å [AuO₄ square]", "O1": "4 Nd at 2.35 Å", "O2": "1 Au at 2.00 Å, 1 Li at 2.01 Å and 4 Nd (2 at 2.71 and 2 at 2.72 Å)"}, "shortest_distances_of_other_pairs_Å": {"Li–Nd": 3.37, "Nd–Au": 3.37, "Nd–Nd": 3.65}, "lowest_mixture_of_other_formulas": [{"formula": "Nd3AuO6", "space_group": "P-1", "share_of_atoms": 0.571, "formation_energy_eV_per_atom": -2.851, "structure_is_by_analogy": true}, {"formula": "Nd2O3", "space_group": "Ia-3", "share_of_atoms": 0.286, "formation_energy_eV_per_atom": -3.616, "structure_is_from": "the Materials Project"}, {"formula": "Li5AuO4", "space_group": "C2/m", "share_of_atoms": 0.143, "formation_energy_eV_per_atom": -1.664, "structure_is_from": "the Materials Project"}], "energy_above_that_mixture_meV_per_atom": -17}, "structure": {"cell": {"a": 5.677, "b": 12.179, "c": 5.677}, "sites": [["Li", "2a", 0, 0, 0], ["Nd", "4i", 0, 0.3503, 0], ["Nd", "4j", 0, 0.1502, 0.5], ["Au", "2c", 0.5, 0, 0.5], ["O", "8m", 0.25, 0.25, 0.2494], ["O", "8o", 0.2504, 0, 0.2506]], "relaxed_in": "r²SCAN", "before_relaxation": {"source": "a calculated one, made by putting other elements into a structure from the Materials Project or the Crystallography Open Database and relaxing it with the learned potential PET-OMat", "space_group": "Cmmm", "cell": {"a": 5.698, "b": 12.296, "c": 5.698}, "sites": [["Li", "2a", 0, 0, 0], ["Nd", "4i", 0, 0.3494, 0], ["Nd", "4j", 0, 0.1512, 0.5], ["Au", "2c", 0.5, 0, 0.5], ["O", "8m", 0.25, 0.25, 0.2493], ["O", "8o", 0.2496, 0, 0.2495]]}}, "notes_on_the_results": {"notes": ["Through its 4 O, Li shares edges with 8 Nd, and corners with 4 Au. Through its 8 O, each Nd shares a face with 1 Nd, edges with 2 Li, 8 Nd and 2 Au, and corners with 4 Nd. Through its 4 O, Au shares edges with 8 Nd, and corners with 4 Li.", "The relaxed crystal is itself among the listed phases, one built by analogy with a form of LiLa₄AuO₈.", "No moments survive from a start with parallel spins.", "The band gap is direct, at the zone-boundary point k = (0.5, 0.5, 0.5). Here k is in the reciprocal axes of the conventional cell.", "In VASP's r²SCAN, the gap with spin–orbit coupling is 2.16 eV, against 2.16 eV without it."]}, "run_times": {"relaxation_and_ground_state": ["The learned potential PET-OMat, first guess at the structure, which DFT may not use (14 atoms): 12 s on 4 vCPUs (AMD EPYC).", "Our DFT code, r²SCAN single point, 2 runs (14 atoms): 15 s (48 k-points, spin-polarised) and 17 s (200 k-points) on 4 vCPUs (Intel Xeon).", "Our DFT code, r²SCAN relaxation (14 atoms, 48 k-points, 6 steps): 23 s on 4 vCPUs (Intel Xeon).", "Our DFT code, r²SCAN single point with band energies, 2 runs (14 atoms, 48 k-points): 11 s (bands at 15 k-points) and 15 s (bands at 77 k-points) on 4 vCPUs (Intel Xeon)."]}}